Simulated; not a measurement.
{"formula": "HfTi2Ni2Pd2As4", "space_group": "Pm", "property": "relaxed structure and formation energy", "method": {"name": "r²SCAN", "program": "dft", "known_error": "On compounds other than oxides and halides in our tests, it missed measured formation enthalpies by 0.06 eV per atom and volumes by 1.6% on average. Its competing phases and elements may have used any of our builds. Put on one zero, their energies agreed within 0.13 meV per atom in nine of ten, but about one magnetic run in fifty ended in another state."}, "notes": ["A learned potential took the relaxation's first steps, and DFT finished it. No distortion of lower symmetry was looked for, except any that an order of spins or orbitals brings, so the crystal may be unstable against one.", "The values with spin–orbit coupling rest on a further run, with no atom moved. All the others leave it out.", "The hull is built from a list of measured and predicted phases of these elements, in the same method. Most of those were relaxed by a learned potential and then loosely by DFT, which in a few left the potential's cell as it was.", "In our tests the cohesive energies of 22 transition metals missed by 0.4 eV per atom on average, and a compound carries its elements' errors in proportion.", "The states at the Fermi level are averaged over about 0.1 eV.", "A label such as Ti1 counts that element's sites, in the structure's order.", "The formation energy is relative to hcp Hf, ω-Ti (lower in r²SCAN than its usual form), ferromagnetic fcc Ni, fcc Pd (ferromagnetic in r²SCAN, unlike the real metal; the moments lower that metal by about 10 meV per Pd atom) and black As (not its usual form).", "Our list of phases has no other structure of this formula, so none was compared."], "values": {"formation_energy_eV_per_atom": -0.78, "energy_above_hull_meV_per_atom": 13, "cohesive_energy_eV_per_atom": 4.84, "band_gap_eV": 0.0, "states_at_fermi_level_per_eV_per_atom": 0.14, "unenhanced_sommerfeld_coefficient_mJ_per_K2_per_mol_of_atoms": 0.34, "density_g_per_cm3": 8.49, "volume_Å3_per_atom": 16.07, "magnetic_order": "none", "formation_energy_with_spin_orbit_eV_per_atom": -0.778, "band_gap_with_spin_orbit_eV": 0.0, "states_at_fermi_level_with_spin_orbit_per_eV_per_atom": 0.14, "dimensions_of_bonding": 3, "is_polar": true, "nearest_neighbours_Å": {"Ni–As": 2.34, "Pd–As": 2.49, "Ti–As": 2.49, "Hf–As": 2.7}, "neighbours": {"Hf": "5 As (2 at 2.70, 1 at 2.82 and 2 at 2.86 Å), 2 Ni at 2.81 and 3.05 Å, 4 Pd (2 at 2.87 and 2 at 2.88 Å) and 2 Ti at 3.41 Å", "Ti1": "5 As (1 at 2.63, 2 at 2.64 and 2 at 2.67 Å), 2 Pd at 2.83 and 3.10 Å, 4 Ni (2 at 2.87 and 2 at 2.92 Å), 2 Ti at 3.20 and 3.33 Å and 2 Hf at 3.41 Å", "Ti2": "5 As (1 at 2.49, 2 at 2.60 and 2 at 2.64 Å), 4 Ni (2 at 2.82 and 2 at 3.01 Å), 2 Pd at 2.93 and 3.17 Å and 2 Ti at 3.20 and 3.33 Å [1 more As at 3.47 Å]", "Ni1": "4 As (2 at 2.34, 1 at 2.36 and 1 at 2.54 Å), 4 Ti (2 at 2.82 and 2 at 2.92 Å), 2 Pd at 2.86 Å and 1 Hf at 3.05 Å [NiAs₄ tetrahedron, angles 93 to 116°]", "Ni2": "4 As (1 at 2.34, 2 at 2.40 and 1 at 2.53 Å), 2 Pd at 2.69 Å, 1 Hf at 2.81 Å and 4 Ti (2 at 2.87 and 2 at 3.01 Å)", "Pd1": "4 As (2 at 2.52, 1 at 2.54 and 1 at 2.62 Å), 2 Ni at 2.69 Å, 2 Ti at 2.83 and 3.17 Å and 2 Hf at 2.88 Å [PdAs₄ tetrahedron, angles 97 to 119°]", "Pd2": "4 As (1 at 2.49, 1 at 2.50 and 2 at 2.54 Å), 2 Ni at 2.86 Å, 2 Hf at 2.87 Å and 2 Ti at 2.93 and 3.10 Å", "As1": "2 Ni at 2.36 and 2.53 Å, 2 Pd at 2.52 Å and 4 Ti (2 at 2.60 and 2 at 2.67 Å)", "As2": "2 Ni at 2.34 and 2.54 Å, 2 Pd at 2.54 Å, 4 Ti at 2.64 Å and 1 Hf at 2.82 Å", "As3 and As4": "2 Ni at 2.34 to 2.40 Å, 2 Pd at 2.49 to 2.62 Å, 1 Ti at 2.49 to 2.63 Å and 2 Hf at 2.70 to 2.86 Å"}, "shortest_distances_of_other_pairs_Å": {"Hf–Hf": 3.77, "Ni–Ni": 3.77, "Pd–Pd": 3.77}, "lowest_mixture_of_other_formulas": [{"formula": "Ti3Ni4As4", "space_group": "Pm", "share_of_atoms": 0.5, "formation_energy_eV_per_atom": -0.76, "structure_is_from": "OQMD"}, {"formula": "Hf3Pd4As4", "space_group": "Pm", "share_of_atoms": 0.283, "formation_energy_eV_per_atom": -0.847, "structure_is_from": "OQMD"}, {"formula": "HfPd5As", "space_group": "P4/mmm", "share_of_atoms": 0.097, "formation_energy_eV_per_atom": -0.684, "structure_is_from": "Alexandria"}, {"formula": "TiAs", "space_group": "P6_3/mmc", "share_of_atoms": 0.091, "formation_energy_eV_per_atom": -1.06, "structure_is_from": "the Materials Project"}, {"formula": "PdAs2", "space_group": "Pa-3", "share_of_atoms": 0.03, "formation_energy_eV_per_atom": -0.345, "structure_is_from": "the Materials Project"}], "energy_above_that_mixture_meV_per_atom": 13}, "structure": {"cell": {"a": 6.31, "b": 3.771, "c": 7.43, "beta": 91.35}, "sites": [["Hf", "1a", 0, 0, 0], ["Ti", "1b", 0.0749, 0.5, 0.3788], ["Ti", "1b", 0.568, 0.5, 0.492], ["Ni", "1a", 0.3913, 0, 0.2496], ["Ni", "1a", 0.9069, 0, 0.6288], ["Pd", "1b", 0.1763, 0.5, 0.7521], ["Pd", "1b", 0.6879, 0.5, 0.1136], ["As", "1a", 0.2968, 0, 0.5546], ["As", "1a", 0.7856, 0, 0.3289], ["As", "1b", 0.2923, 0.5, 0.0817], ["As", "1b", 0.764, 0.5, 0.7862]], "relaxed_in": "r²SCAN", "before_relaxation": {"source": "a calculated one from the Open Quantum Materials Database", "space_group": "Pm", "cell": {"a": 6.305, "b": 3.795, "c": 7.476, "beta": 90.94}, "sites": [["Hf", "1a", 0, 0, 0], ["Ti", "1b", 0.0765, 0.5, 0.3759], ["Ti", "1b", 0.5686, 0.5, 0.4918], ["Ni", "1a", 0.39, 0, 0.2463], ["Ni", "1a", 0.9019, 0, 0.6307], ["Pd", "1b", 0.176, 0.5, 0.7496], ["Pd", "1b", 0.6885, 0.5, 0.1164], ["As", "1a", 0.2966, 0, 0.5527], ["As", "1a", 0.7872, 0, 0.3296], ["As", "1b", 0.2933, 0.5, 0.077], ["As", "1b", 0.7589, 0.5, 0.7882]]}}, "notes_on_the_results": {"notes": ["Through its 5 As, Hf shares edges with 2 Hf, 2 Ti, 2 Ni and 4 Pd, and corners with 4 Ti, 6 Ni and 2 Pd. Through its 5 As, Ti1 shares edges with 2 Hf, 4 Ti, 4 Ni and 2 Pd, and corners with 4 Ti (Ti–As–Ti 140 to 144°), 2 Ni and 6 Pd. Through its 5 As, Ti2 shares edges with 4 Ti, 4 Ni and 2 Pd, and corners with 4 Hf, 4 Ti (Ti–As–Ti 140 to 144°), 2 Ni and 6 Pd. Through its 4 As, each Ni shares edges with 1 Hf, 4 Ti and 2 Pd, and corners with 3 Hf, 2 Ti, 4 Ni (Ni–As–Ni 103 to 121°) and 4 Pd. Through its 4 As, Pd1 shares edges with 2 Hf, 2 Ti and 2 Ni, and corners with 6 Ti, 4 Ni and 4 Pd (Pd–As–Pd 97 to 111°). Through its 4 As, Pd2 shares edges with 2 Hf, 2 Ti and 2 Ni, and corners with 2 Hf, 6 Ti, 4 Ni and 4 Pd (Pd–As–Pd 96 to 111°).", "No lower state came from starting with parallel spins.", "It has no gap, as the valence and conduction bands overlap, by at least 0.27 eV.", "With spin–orbit coupling it has no gap, as the valence and conduction bands overlap by at least 0.26 eV. Without it there is none, as they overlap by at least 0.27 eV. The two overlaps come from different k-points, so a change in them needn't all be the coupling's."]}, "run_times": {"relaxation_and_ground_state": ["The learned potential PET-OMat, first guess at the structure, which DFT may not use (11 atoms): 8 s on 4 vCPUs (Intel Xeon).", "r²SCAN single point, 2 runs (11 atoms): 26 s (192 k-points, light settings) and 37 s (54 k-points, spin-polarised) on 4 vCPUs (AMD EPYC).", "r²SCAN single point, 3 runs (11 atoms): from 14 s (192 k-points, spin-polarised, light settings) to 18 s (480 k-points) on 16 vCPUs (AMD EPYC), summing to 50 s.", "r²SCAN relaxation (11 atoms, 210 k-points, 6 steps): 22 s on 16 vCPUs (AMD EPYC).", "r²SCAN single point with band energies, 4 runs (11 atoms, 270 k-points): from 17 s (bands at 30 k-points) to 71 s (bands at 1,166 k-points) on 16 vCPUs (AMD EPYC), summing to 2.2 min.", "r²SCAN single point with density of states (11 atoms, 96 k-points, 768-point k-mesh for the density of states): 22 s on 16 vCPUs (AMD EPYC).", "r²SCAN+SOC single point with density of states (11 atoms, 96 k-points, 768-point k-mesh for the density of states): 75 s on 16 vCPUs (AMD EPYC).", "r²SCAN+SOC single point with band energies (11 atoms, 96 k-points, bands at 15 k-points): 25 s on 16 vCPUs (AMD EPYC).", "Together these used 92 vCPU-minutes."]}}